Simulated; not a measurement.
{"material": "amorphous Sc₀.₆Mg₀.₄O₁.₃ on 4H-SiC", "family": "amorphous insulators on GaN and silicon carbide", "design": {"channel": "4H-SiC", "host": "Sc", "guest": "Mg", "share": 0.4, "nitrogen": 0}, "what": "one cell of amorphous Sc₀.₆Mg₀.₄O₁.₃", "formula": "Mg20Sc30O65", "method": "Quenched from the melt with the learned potential PET-MAD, which also gave the vibrations, and relaxed with its cell in r²SCAN (our DFT code). The gap with vibrations is from one snapshot, so its difference from the gap at rest is noisy. A gap is at Γ. It passes over one filled level for every 20 anions, and up to as many empty ones that are spread over fewer than ten atoms. The optical permittivity is from r²SCAN in VASP.", "check_against_measurements": {"summary": "Barriers for holes were compared with 18 photoemission values from three groups, mostly of simple oxides on GaN. A change of insulator within one group's values was 0.63 eV off, against 1.03 eV for predicting no change, but among the metal oxides alone it was hardly better than predicting no change. Barriers for electrons failed the same check (1.6 eV off, no better than no change), and oxynitrides, the interface's own dipole and the other properties are unchecked.", "properties": {"barrier for holes": {"bar": "missed, with an error in a change of 0.63 eV, where 0.5 was allowed and predicting no change gives 1.03", "least_change_taken_as_resolved": "0.65 eV"}}, "failed": {"barrier for electrons": "an error in a change of 1.63 eV, against a bar of 0.50 and 1.60 for predicting no change"}}, "known_limit": "Against 12 measured cases on GaN and SiC, ten of this method's conduction edges were within about 0.8 eV, as often high as low. MgO's was about 3 eV too low, and that of an oxide of Al and Ti 1.5 eV too high. So a change in the barrier for electrons between insulators was no better than predicting none.", "caveats": ["By our own rule, a cell is partly crystallised if its cations' strongest Bragg peak is over half a perfect crystal's. Glassy ones have 0.15 to 0.4 of it, and some lie between.", "The hybrid's gaps of these glasses can miss those of real films by about 2 eV either way. Silica's is 9.9 eV against a measured 8.9 (Afanas'ev and Stesmans, 2000), and MgO's barriers on GaN are 2.3 eV for holes and 0.1 for electrons, against a measured 1.2 and 2.8 (Supardan and colleagues, 2019)."], "quench_ps": 13.8, "partly_crystallised": false, "density_g_cm3": 3.391, "optical_permittivity_zz": 3.727, "gap_ev": {"r2scan": 4.288, "hse06": 5.431, "dielectric_dependent_pbe0": 6.348, "dielectric_dependent_pbe0_with_vibrations": 5.967}, "cations": {"Mg": {"anions_around": 4.65, "median_bond_angstrom": 2.027}, "Sc": {"anions_around": 5.833, "median_bond_angstrom": 2.106}}, "largest_force_left_ev_angstrom": 0.049, "structure_from_learned_potential": {"lattice_angstrom": [[11.224, 0.0, 0.0], [0.0, 11.224, 0.0], [0.0, 0.0, 11.224]], "sites_fractional": [["O", 0.4846, 0.0305, 0.0888], ["O", 0.9263, 0.4964, 0.9485], ["Sc", 0.7407, 0.8889, 0.9589], ["O", 0.4294, 0.5582, 0.1733], ["Sc", 0.4711, 0.8613, 0.0277], ["Mg", 0.4133, 0.1187, 0.2278], ["Mg", 0.6194, 0.0503, 0.7748], ["Sc", 0.3535, 0.8718, 0.3582], ["O", 0.2531, 0.1723, 0.848], ["Sc", 0.953, 0.2925, 0.4291], ["O", 0.6029, 0.1491, 0.2555], ["Sc", 0.1339, 0.9714, 0.8064], ["Sc", 0.3317, 0.1768, 0.6854], ["O", 0.8645, 0.7659, 0.0309], ["Mg", 0.1636, 0.4134, 0.6001], ["Sc", 0.4512, 0.6091, 0.3437], ["Mg", 0.4621, 0.3869, 0.5955], ["O", 0.1582, 0.5167, 0.1526], ["O", 0.5768, 0.8973, 0.8766], ["Mg", 0.4391, 0.5737, 0.9348], ["O", 0.7448, 0.7237, 0.8262], ["Mg", 0.0406, 0.0563, 0.3715], ["O", 0.6456, 0.971, 0.4178], ["Mg", 0.609, 0.5247, 0.1426], ["O", 0.2151, 0.813, 0.7208], ["O", 0.9899, 0.9904, 0.5289], ["Mg", 0.3889, 0.3879, 0.1267], ["Sc", 0.7474, 0.287, 0.6045], ["O", 0.468, 0.5497, 0.519], ["O", 0.3195, 0.8288, 0.5281], ["O", 0.57, 0.2802, 0.4897], ["O", 0.2987, 0.3006, 0.5622], ["O", 0.7866, 0.89, 0.5967], ["Mg", 0.2861, 0.7565, 0.8703], ["O", 0.0915, 0.764, 0.1545], ["O", 0.3121, 0.4613, 0.9716], ["O", 0.6078, 0.5192, 0.9387], ["O", 0.5758, 0.3558, 0.1338], ["O", 0.0563, 0.7337, 0.5327], ["Sc", 0.5965, 0.1902, 0.0655], ["Sc", 0.8573, 0.708, 0.2071], ["Sc", 0.6452, 0.8079, 0.496], ["Sc", 0.1304, 0.4778, 0.9821], ["Sc", 0.1099, 0.223, 0.1761], ["O", 0.1391, 0.6511, 0.8996], ["O", 0.5162, 0.7754, 0.3593], ["O", 0.7967, 0.8462, 0.3038], ["O", 0.1524, 0.9126, 0.358], ["Sc", 0.6665, 0.5146, 0.4992], ["O", 0.0557, 0.4406, 0.4632], ["Sc", 0.156, 0.9369, 0.1621], ["Mg", 0.1032, 0.734, 0.3504], ["Sc", 0.3314, 0.0825, 0.9906], ["O", 0.5276, 0.8092, 0.6277], ["O", 0.7943, 0.3207, 0.7889], ["O", 0.6032, 0.5021, 0.3295], ["O", 0.4119, 0.2377, 0.0264], ["O", 0.3252, 0.8664, 0.1767], ["Sc", 0.6519, 0.9335, 0.2308], ["Mg", 0.5802, 0.7483, 0.7817], ["O", 0.3716, 0.7143, 0.0094], ["Sc", 0.1021, 0.6702, 0.7062], ["O", 0.0163, 0.0696, 0.1821], ["Sc", 0.5636, 0.3181, 0.309], ["O", 0.3846, 0.294, 0.2828], ["O", 0.279, 0.6819, 0.3324], ["O", 0.6347, 0.4315, 0.6592], ["O", 0.1218, 0.2088, 0.3649], ["Sc", 0.031, 0.7758, 0.973], ["O", 0.4426, 0.3245, 0.7582], ["O", 0.3415, 0.936, 0.8726], ["O", 0.748, 0.016, 0.1006], ["Sc", 0.5574, 0.0992, 0.4957], ["Mg", 0.8662, 0.4054, 0.0975], ["O", 0.9933, 0.8241, 0.786], ["O", 0.0995, 0.3003, 0.0143], ["Mg", 0.2878, 0.2177, 0.4098], ["O", 0.2481, 0.1022, 0.1488], ["O", 0.8086, 0.4083, 0.4752], ["O", 0.7959, 0.2493, 0.0583], ["Sc", 0.2701, 0.6678, 0.1515], ["Mg", 0.776, 0.6111, 0.9617], ["Mg", 0.9346, 0.5783, 0.4947], ["Sc", 0.8828, 0.0555, 0.6695], ["Mg", 0.8262, 0.9678, 0.4393], ["Mg", 0.8003, 0.1783, 0.8987], ["Mg", 0.0558, 0.4814, 0.2882], ["O", 0.7869, 0.0153, 0.8353], ["O", 0.0937, 0.3841, 0.7694], ["O", 0.129, 0.9262, 0.9796], ["Sc", 0.8502, 0.7545, 0.6884], ["Mg", 0.3406, 0.3181, 0.8927], ["O", 0.7787, 0.5604, 0.1352], ["O", 0.4725, 0.0677, 0.661], ["Sc", 0.9273, 0.4401, 0.7809], ["O", 0.6236, 0.8102, 0.1018], ["O", 0.9622, 0.3366, 0.2333], ["O", 0.6203, 0.1939, 0.887], ["O", 0.7565, 0.6623, 0.5296], ["O", 0.7029, 0.1165, 0.624], ["Mg", 0.0909, 0.2331, 0.855], ["Sc", 0.3706, 0.6661, 0.6134], ["O", 0.3929, 0.0589, 0.3947], ["O", 0.2302, 0.0294, 0.6497], ["O", 0.9386, 0.5857, 0.6804], ["Sc", 0.3793, 0.915, 0.6846], ["O", 0.9165, 0.2268, 0.5929], ["O", 0.9652, 0.6268, 0.3233], ["Sc", 0.8478, 0.1362, 0.1882], ["Sc", 0.1413, 0.8911, 0.547], ["Sc", 0.6126, 0.3712, 0.8278], ["O", 0.4233, 0.6689, 0.7854], ["O", 0.2306, 0.5672, 0.6412], ["O", 0.8691, 0.1254, 0.3643], ["O", 0.0077, 0.0966, 0.7985]]}, "structure_after_r2scan": {"lattice_angstrom": [[11.236, -0.005, -0.138], [-0.005, 11.199, -0.005], [-0.138, -0.005, 11.19]], "sites_fractional": [["O", 0.4814, 0.0201, 0.0978], ["O", 0.9287, 0.4979, 0.9469], ["Sc", 0.7398, 0.8913, 0.9571], ["O", 0.4278, 0.5596, 0.1746], ["Sc", 0.4722, 0.8591, 0.018], ["Mg", 0.4111, 0.1263, 0.2265], ["Mg", 0.6213, 0.0525, 0.772], ["Sc", 0.3514, 0.8756, 0.3549], ["O", 0.2563, 0.1685, 0.8514], ["Sc", 0.952, 0.2933, 0.4319], ["O", 0.6001, 0.1557, 0.2595], ["Sc", 0.1359, 0.9673, 0.8049], ["Sc", 0.3339, 0.1752, 0.6881], ["O", 0.8644, 0.7698, 0.0233], ["Mg", 0.1658, 0.4107, 0.6038], ["Sc", 0.4528, 0.6124, 0.3424], ["Mg", 0.463, 0.3879, 0.5982], ["O", 0.1585, 0.5159, 0.151], ["O", 0.5759, 0.8977, 0.8687], ["Mg", 0.439, 0.5698, 0.931], ["O", 0.7462, 0.7231, 0.8213], ["Mg", 0.039, 0.057, 0.373], ["O", 0.6464, 0.9716, 0.4137], ["Mg", 0.6128, 0.5279, 0.1428], ["O", 0.218, 0.8095, 0.7171], ["O", 0.9909, 0.9911, 0.5296], ["Mg", 0.3865, 0.39, 0.1301], ["Sc", 0.7472, 0.2885, 0.6065], ["O", 0.4685, 0.5509, 0.5181], ["O", 0.3209, 0.8324, 0.5257], ["O", 0.5706, 0.2844, 0.4906], ["O", 0.3005, 0.2993, 0.5652], ["O", 0.7872, 0.8921, 0.5952], ["Mg", 0.2869, 0.7513, 0.8677], ["O", 0.075, 0.7635, 0.1554], ["O", 0.3145, 0.4555, 0.9716], ["O", 0.6092, 0.5216, 0.938], ["O", 0.5723, 0.359, 0.1325], ["O", 0.0577, 0.733, 0.5322], ["Sc", 0.5945, 0.188, 0.07], ["Sc", 0.8713, 0.7129, 0.2015], ["Sc", 0.6439, 0.8103, 0.4963], ["Sc", 0.132, 0.4746, 0.9785], ["Sc", 0.1055, 0.2219, 0.1786], ["O", 0.1404, 0.6501, 0.8997], ["O", 0.5159, 0.7813, 0.3526], ["O", 0.8024, 0.8504, 0.2955], ["O", 0.1505, 0.912, 0.358], ["Sc", 0.6662, 0.5158, 0.5016], ["O", 0.0571, 0.439, 0.4659], ["Sc", 0.1463, 0.935, 0.1641], ["Mg", 0.1054, 0.731, 0.353], ["Sc", 0.3224, 0.0727, 0.9987], ["O", 0.5276, 0.8072, 0.6249], ["O", 0.7946, 0.3186, 0.7928], ["O", 0.6054, 0.5067, 0.3297], ["O", 0.4079, 0.227, 0.0409], ["O", 0.3121, 0.8605, 0.1736], ["Sc", 0.6484, 0.9275, 0.2271], ["Mg", 0.5816, 0.7442, 0.7784], ["O", 0.3741, 0.7103, 0.0085], ["Sc", 0.1032, 0.6676, 0.703], ["O", 0.0095, 0.0694, 0.184], ["Sc", 0.5618, 0.3243, 0.3097], ["O", 0.382, 0.2995, 0.2864], ["O", 0.2795, 0.681, 0.333], ["O", 0.6364, 0.4334, 0.6624], ["O", 0.121, 0.209, 0.3675], ["Sc", 0.0297, 0.7755, 0.9675], ["O", 0.4452, 0.3256, 0.7632], ["O", 0.3415, 0.932, 0.8753], ["O", 0.7372, 0.0227, 0.0982], ["Sc", 0.5594, 0.1019, 0.4905], ["Mg", 0.8687, 0.4095, 0.0976], ["O", 0.9966, 0.8244, 0.7827], ["O", 0.0967, 0.2974, 0.0153], ["Mg", 0.2879, 0.2189, 0.4107], ["O", 0.2417, 0.0994, 0.1552], ["O", 0.8094, 0.411, 0.4788], ["O", 0.7925, 0.2546, 0.0627], ["Sc", 0.2706, 0.6681, 0.1496], ["Mg", 0.7767, 0.6137, 0.9603], ["Mg", 0.9333, 0.5745, 0.4922], ["Sc", 0.8844, 0.0568, 0.6696], ["Mg", 0.8267, 0.967, 0.4367], ["Mg", 0.7963, 0.1795, 0.905], ["Mg", 0.0602, 0.4799, 0.2896], ["O", 0.7889, 0.0186, 0.8361], ["O", 0.0953, 0.3862, 0.7744], ["O", 0.1301, 0.927, 0.9799], ["Sc", 0.8504, 0.753, 0.6853], ["Mg", 0.3498, 0.3094, 0.9003], ["O", 0.7835, 0.5646, 0.1337], ["O", 0.4739, 0.0682, 0.658], ["Sc", 0.9276, 0.4387, 0.78], ["O", 0.6262, 0.8068, 0.0935], ["O", 0.9622, 0.3368, 0.2352], ["O", 0.6171, 0.1932, 0.8902], ["O", 0.7551, 0.6651, 0.5289], ["O", 0.7028, 0.1179, 0.622], ["Mg", 0.094, 0.2312, 0.8548], ["Sc", 0.3682, 0.6674, 0.6089], ["O", 0.393, 0.0616, 0.3927], ["O", 0.2335, 0.0278, 0.6513], ["O", 0.9389, 0.5841, 0.6787], ["Sc", 0.3838, 0.9144, 0.6862], ["O", 0.9168, 0.2304, 0.5981], ["O", 0.9685, 0.6236, 0.3243], ["Sc", 0.843, 0.1383, 0.1911], ["Sc", 0.1424, 0.8915, 0.5466], ["Sc", 0.6157, 0.372, 0.8305], ["O", 0.4239, 0.6683, 0.7827], ["O", 0.2317, 0.5655, 0.6407], ["O", 0.8681, 0.1283, 0.3674], ["O", 0.0137, 0.0934, 0.7951]]}, "run_times": ["r²SCAN and HSE06 on the channel's crystal in our DFT code (8 atoms): 8 s on 16 vCPUs (Intel Xeon).", "melt, quench and vibrations of the glass with PET-MAD, 6 runs (115 atoms): 2,374 to 2,617 s each on 4 vCPUs (AMD EPYC).", "r²SCAN relaxation of the glass in our DFT code, 6 runs (115 atoms): 91 to 563 s each on 16 vCPUs (AMD EPYC, Intel Xeon).", "levels of the glass in our DFT code, once with HSE06 and twice with dielectric-dependent PBE0, 6 runs (115 atoms): 310 to 725 s each on 16 vCPUs (AMD EPYC, Intel Xeon).", "melt and quench of the insulator on the channel with PET-MAD, 10 runs (288 atoms): 724 to 2,003 s each on 16 vCPUs (AMD EPYC, Intel Xeon).", "r²SCAN relaxation of the stack in our DFT code, 10 runs (384 atoms): 183 to 628 s each on 16 vCPUs (AMD EPYC, Intel Xeon)."]}